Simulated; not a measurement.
{"material": "β-AlGaO₃/β-Al₁.₂₅Ga₀.₇₅O₃ on β-Al₀.₅Ga₁.₅O₃(010)", "family": "junctions of β-Ga₂O₃'s alloys", "design": {"substrate": "beta-Al0.5Ga1.5O3", "face": "010", "first": "beta-AlGaO3", "second": "beta-Al1.25Ga0.75O3"}, "junction": "β-AlGaO₃/β-Al₁.₂₅Ga₀.₇₅O₃ on β-Al₀.₅Ga₁.₅O₃(010)", "structure": "β-gallia", "substrate": "β-Al₀.₅Ga₁.₅O₃", "face": "(010)", "method": {"program": "dft", "version": "0.2.0 for most permittivities and relaxations of superlattices", "settings": "PAW at 520 eV. Each layer is relaxed in r²SCAN as a strained bulk crystal. Its band edges are those of a dielectric-dependent hybrid, which is PBE0 with its share of exact exchange set once to the inverse of the layer's electronic permittivity in r²SCAN. r²SCAN adds the shifts from a finer k-mesh and from spin–orbit coupling. The potentials at the atoms of an r²SCAN superlattice line up the two layers, whose middles are held while the interfaces relax, and the barriers are the mean of its two interfaces'."}, "check_against_measurements": {"summary": "The barrier for electrons was compared with 10 measured junctions of β-(Al,Ga)₂O₃ on β-Ga₂O₃ (Bhuiyan et al., 2020, 2021 and 2023; Wakabayashi et al., 2018), each a valence offset from photoemission plus measured gaps, with up to 52% Al, which was rounded to eighths. Its mean error was 0.07 eV in a value and 0.12 eV in a change between two junctions, but nine of the ten come from one laboratory and are uncertain by 0.15 to 0.2 eV, and four are on (100), which isn't offered here since its calculated value depends by up to 0.2 eV on where the alloy's cell is cut. The barrier for holes, on which the type of alignment rests, failed its check, and the face's effect, alloys with In or more Al, other substrates and the gaps are unchecked.", "properties": {"barrier for electrons": {"bar": "met", "least_change_taken_as_resolved": "0.2 eV"}}, "failed": {"barrier for holes": "an error in a change of 0.133 eV, against a bar of 0.06 and 0.125 for predicting no change"}}, "warnings": "An alloy is one small ordered cell, the interfaces are undoped, and the atoms don't vibrate. Whether a layer could be grown, or would relax its strain, separate or take another structure, is untested.", "definitions": "The barrier for electrons is the second layer's conduction edge less the first's, and that for holes is the first's valence edge less the second's. Of the four methods, the last is the result, and the only one that the check against measurements speaks of. The substrate only sets the lattice in the plane. Strain is positive under tension, against a lattice that in an alloy is interpolated linearly between calculated ones.", "barriers_from_the_first_layer_into_the_second_eV": {"r²SCAN": {"electrons": 0.18, "holes": 0.002}, "HSE06": {"electrons": 0.164, "holes": 0.007}, "dielectric-dependent hybrid": {"electrons": 0.198, "holes": 0.07}, "that hybrid with spin–orbit coupling": {"electrons": 0.198, "holes": 0.069}}, "calculated_alignment": "between straddling and staggered, as one barrier is under 0.1 eV", "layers": [{"material": "β-AlGaO₃", "is_an_ordered_model_of_an_alloy": true, "strains_along_the_cell_vectors_in_the_plane_percent": [0.82, 0.92], "principal_strains_in_the_plane_percent": [0.81, 0.96], "strain_along_the_growth_percent": -1.18, "mean_bonds_A": {"Al–O": 1.934, "Ga–O in tetrahedra": 1.847}, "electronic_permittivity_r2scan": 3.35, "share_of_exact_exchange": 0.298, "orbitals_of_the_edges_r2scan": {"valence": {"O 2p": 0.981, "Ga 4p": 0.007}, "conduction": {"O 2s": 0.305, "O 2p": 0.06, "Al 3s": 0.196, "Ga 4s": 0.425, "Ga 4p": 0.013}}, "gap_eV": {"r²SCAN": 3.864, "HSE06": 5.013, "dielectric-dependent hybrid": 6.26, "that hybrid with spin–orbit coupling": 6.261}, "structure_before_relaxing_A": {"symbols": ["O", "O", "O", "O", "O", "O", "O", "O", "O", "O", "O", "O", "Al", "Al", "Al", "Al", "Ga", "Ga", "Ga", "Ga"], "cell": [[5.761, 0.0, 0.0], [-2.910677, 11.787965, 0.0], [0.0, 0.0, 2.958312]], "positions": [[0.153448, 1.945014, 0.0], [2.739896, 2.039318, 0.0], [0.036881, 5.846831, 0.0], [2.813442, 5.941134, 0.0], [0.110427, 9.748647, 0.0], [2.696875, 9.842951, 0.0], [4.26878, 0.047152, 1.479156], [1.565766, 3.854665, 1.479156], [4.152213, 3.948968, 1.479156], [-1.30189, 7.838997, 1.479156], [1.284557, 7.933301, 1.479156], [-1.418457, 11.740813, 1.479156], [2.962416, 4.007908, 0.0], [-0.112093, 7.780057, 0.0], [1.343246, 1.886074, 1.479156], [1.507077, 9.901891, 1.479156], [4.318034, 1.060917, 0.0], [-1.467711, 10.727048, 0.0], [-0.012373, 4.833066, 1.479156], [2.862695, 6.954899, 1.479156]]}, "structure_after_relaxing_A": {"symbols": ["O", "O", "O", "O", "O", "O", "O", "O", "O", "O", "O", "O", "Al", "Al", "Al", "Al", "Ga", "Ga", "Ga", "Ga"], "cell": [[5.761, 0.0, 0.0], [-2.910677, 11.787965, 0.0], [0.0, 0.0, 2.93893]], "positions": [[0.19654, 1.929838, 0.0], [2.729912, 2.069231, 0.0], [0.038425, 5.911523, 0.0], [2.811898, 5.876442, -0.0], [0.120411, 9.718734, -0.0], [2.653783, 9.858127, 0.0], [4.267237, -0.01754, 1.469465], [1.575749, 3.824751, 1.469465], [4.109122, 3.964144, 1.469465], [-1.258799, 7.823821, 1.469465], [1.274574, 7.963214, 1.469465], [-1.416914, 11.805506, 1.469465], [2.932264, 4.009838, 0.0], [-0.081942, 7.778127, 0.0], [1.373397, 1.884144, 1.469465], [1.476926, 9.903821, 1.469465], [4.32818, 1.07619, 0.0], [-1.477857, 10.711776, 0.0], [-0.022519, 4.817793, 1.469465], [2.872842, 6.970172, 1.469465]]}}, {"material": "β-Al₁.₂₅Ga₀.₇₅O₃", "is_an_ordered_model_of_an_alloy": true, "strains_along_the_cell_vectors_in_the_plane_percent": [1.25, 1.39], "principal_strains_in_the_plane_percent": [1.23, 1.45], "strain_along_the_growth_percent": -1.18, "mean_bonds_A": {"Al–O": 1.938, "Al–O in tetrahedra": 1.791, "Ga–O in tetrahedra": 1.845}, "electronic_permittivity_r2scan": 3.26, "share_of_exact_exchange": 0.307, "orbitals_of_the_edges_r2scan": {"valence": {"O 2p": 0.98, "Al 3p": 0.006, "Ga 4p": 0.006}, "conduction": {"O 2s": 0.3, "O 2p": 0.068, "Al 3s": 0.231, "Al 3p": 0.006, "Ga 4s": 0.378, "Ga 4p": 0.017}}, "gap_eV": {"r²SCAN": 4.046, "HSE06": 5.184, "dielectric-dependent hybrid": 6.528, "that hybrid with spin–orbit coupling": 6.528}, "structure_before_relaxing_A": {"symbols": ["O", "O", "O", "O", "O", "O", "O", "O", "O", "O", "O", "O", "Al", "Al", "Al", "Al", "Al", "Ga", "Ga", "Ga"], "cell": [[5.761, 0.0, 0.0], [-2.910677, 11.787965, 0.0], [0.0, 0.0, 2.934458]], "positions": [[0.153448, 1.945014, 0.0], [2.739896, 2.039318, 0.0], [0.036881, 5.846831, 0.0], [2.813442, 5.941134, 0.0], [0.110427, 9.748647, 0.0], [2.696875, 9.842951, 0.0], [4.26878, 0.047152, 1.467229], [1.565766, 3.854665, 1.467229], [4.152213, 3.948968, 1.467229], [-1.30189, 7.838997, 1.467229], [1.284557, 7.933301, 1.467229], [-1.418457, 11.740813, 1.467229], [2.962416, 4.007908, 0.0], [-0.112093, 7.780057, 0.0], [1.343246, 1.886074, 1.467229], [1.507077, 9.901891, 1.467229], [4.318034, 1.060917, 0.0], [-1.467711, 10.727048, 0.0], [-0.012373, 4.833066, 1.467229], [2.862695, 6.954899, 1.467229]]}, "structure_after_relaxing_A": {"symbols": ["O", "O", "O", "O", "O", "O", "O", "O", "O", "O", "O", "O", "Al", "Al", "Al", "Al", "Al", "Ga", "Ga", "Ga"], "cell": [[5.761, 0.0, 0.0], [-2.910677, 11.787965, 0.0], [0.0, 0.0, 2.922964]], "positions": [[0.157919, 1.871302, -0.0], [2.769632, 2.034347, -0.0], [0.044249, 5.913835, 0.0], [2.811131, 5.863357, -0.0], [0.12483, 9.739723, -0.0], [2.637988, 9.891467, 0.0], [4.270745, 0.065795, 1.461482], [1.571142, 3.796375, 1.461482], [4.115679, 3.956667, 1.461482], [-1.259775, 7.835107, 1.461482], [1.278035, 7.975623, 1.461482], [-1.405201, 11.796287, 1.461482], [2.937204, 3.982577, -0.0], [-0.06969, 7.78456, 0.0], [1.359475, 1.861633, 1.461482], [1.465246, 9.950975, 1.461482], [4.322882, 1.06915, 0.0], [-1.483114, 10.710113, -0.0], [-0.018018, 4.812134, 1.461482], [2.872873, 6.968622, 1.461482]]}}], "superlattice": {"thicknesses_A": {"β-Al₁.₂₅Ga₀.₇₅O₃": 10.2, "β-AlGaO₃": 10.3}, "atoms_held": [2, 5, 9, 12, 16, 19, 22, 25, 29, 32, 36, 39, 44, 47, 50, 53, 58, 61, 64, 67, 71, 74, 78, 81, 85, 88, 93, 96, 100, 103, 107, 110, 113, 116, 121, 124, 127, 130, 135, 138], "structure_before_relaxing_A": {"symbols": ["O", "O", "O", "O", "O", "O", "O", "O", "O", "O", "O", "O", "O", "O", "O", "O", "O", "O", "O", "O", "O", "O", "O", "O", "O", "O", "O", "O", "O", "O", "O", "O", "O", "O", "O", "O", "O", "O", "O", "O", "O", "O", "Al", "Al", "Al", "Al", "Al", "Al", "Al", "Al", "Al", "Al", "Al", "Al", "Al", "Al", "Al", "Al", "Al", "Al", "Ga", "Ga", "Ga", "Ga", "Ga", "Ga", "Ga", "Ga", "Ga", "Ga", "O", "O", "O", "O", "O", "O", "O", "O", "O", "O", "O", "O", "O", "O", "O", "O", "O", "O", "O", "O", "O", "O", "O", "O", "O", "O", "O", "O", "O", "O", "O", "O", "O", "O", "O", "O", "O", "O", "O", "O", "O", "O", "Al", "Al", "Al", "Al", "Al", "Al", "Al", "Al", "Al", "Al", "Al", "Al", "Al", "Al", "Ga", "Ga", "Ga", "Ga", "Ga", "Ga", "Ga", "Ga", "Ga", "Ga", "Ga", "Ga", "Ga", "Ga"], "cell": [[5.761, 0.0, 0.0], [-2.910677, 11.787965, 0.0], [0.0, 0.0, 20.516629]], "positions": [[0.157919, 1.871302, 0.0], [0.157919, 1.871302, 2.922964], [0.157919, 1.871302, 5.845928], [0.157919, 1.871302, 8.768892], [2.769632, 2.034347, 2.922964], [2.769632, 2.034347, 5.845928], [2.769632, 2.034347, 8.768892], [0.044249, 5.913835, 0.0], [0.044249, 5.913835, 2.922964], [0.044249, 5.913835, 5.845928], [0.044249, 5.913835, 8.768892], [2.811131, 5.863357, 2.922964], [2.811131, 5.863357, 5.845928], [2.811131, 5.863357, 8.768892], [0.12483, 9.739723, 0.0], [0.12483, 9.739723, 2.922964], [0.12483, 9.739723, 5.845928], [0.12483, 9.739723, 8.768892], [2.637988, 9.891467, 2.922964], [2.637988, 9.891467, 5.845928], [2.637988, 9.891467, 8.768892], [4.270745, 0.065795, 1.461482], [4.270745, 0.065795, 4.384446], [4.270745, 0.065795, 7.30741], [1.571142, 3.796375, 1.461482], [1.571142, 3.796375, 4.384446], [1.571142, 3.796375, 7.30741], [1.571142, 3.796375, 10.230374], [4.115679, 3.956667, 1.461482], [4.115679, 3.956667, 4.384446], [4.115679, 3.956667, 7.30741], [-1.259775, 7.835107, 1.461482], [-1.259775, 7.835107, 4.384446], [-1.259775, 7.835107, 7.30741], [-1.259775, 7.835107, 10.230374], [1.278035, 7.975623, 1.461482], [1.278035, 7.975623, 4.384446], [1.278035, 7.975623, 7.30741], [1.505476, 0.008322, 1.461482], [1.505476, 0.008322, 4.384446], [1.505476, 0.008322, 7.30741], [1.505476, 0.008322, 10.230374], [2.937204, 3.982577, 0.0], [2.937204, 3.982577, 2.922964], [2.937204, 3.982577, 5.845928], [2.937204, 3.982577, 8.768892], [-0.06969, 7.78456, 2.922964], [-0.06969, 7.78456, 5.845928], [-0.06969, 7.78456, 8.768892], [1.359475, 1.861633, 1.461482], [1.359475, 1.861633, 4.384446], [1.359475, 1.861633, 7.30741], [1.465246, 9.950975, 1.461482], [1.465246, 9.950975, 4.384446], [1.465246, 9.950975, 7.30741], [1.465246, 9.950975, 10.230374], [4.322882, 1.06915, 0.0], [4.322882, 1.06915, 2.922964], [4.322882, 1.06915, 5.845928], [4.322882, 1.06915, 8.768892], [-1.483114, 10.710113, 2.922964], [-1.483114, 10.710113, 5.845928], [-1.483114, 10.710113, 8.768892], [-0.018018, 4.812134, 1.461482], [-0.018018, 4.812134, 4.384446], [-0.018018, 4.812134, 7.30741], [2.872873, 6.968622, 1.461482], [2.872873, 6.968622, 4.384446], [2.872873, 6.968622, 7.30741], [2.872873, 6.968622, 10.230374], [0.19654, 1.929838, 11.699839], [0.19654, 1.929838, 14.638769], [0.19654, 1.929838, 17.577699], [2.729912, 2.069231, 11.699839], [2.729912, 2.069231, 14.638769], [2.729912, 2.069231, 17.577699], [2.729912, 2.069231, -0.0], [0.038425, 5.911523, 11.699839], [0.038425, 5.911523, 14.638769], [0.038425, 5.911523, 17.577699], [2.811898, 5.876442, 11.699839], [2.811898, 5.876442, 14.638769], [2.811898, 5.876442, 17.577699], [2.811898, 5.876442, -0.0], [0.120411, 9.718734, 11.699839], [0.120411, 9.718734, 14.638769], [0.120411, 9.718734, 17.577699], [2.653783, 9.858127, 11.699839], [2.653783, 9.858127, 14.638769], [2.653783, 9.858127, 17.577699], [2.653783, 9.858127, -0.0], [1.35656, 11.770425, 10.230374], [1.35656, 11.770425, 13.169304], [1.35656, 11.770425, 16.108234], [1.35656, 11.770425, 19.047164], [1.575749, 3.824751, 13.169304], [1.575749, 3.824751, 16.108234], [1.575749, 3.824751, 19.047164], [4.109122, 3.964144, 10.230374], [4.109122, 3.964144, 13.169304], [4.109122, 3.964144, 16.108234], [4.109122, 3.964144, 19.047164], [-1.258799, 7.823821, 13.169304], [-1.258799, 7.823821, 16.108234], [-1.258799, 7.823821, 19.047164], [1.274574, 7.963214, 10.230374], [1.274574, 7.963214, 13.169304], [1.274574, 7.963214, 16.108234], [1.274574, 7.963214, 19.047164], [1.493763, 0.017541, 13.169304], [1.493763, 0.017541, 16.108234], [1.493763, 0.017541, 19.047164], [2.932264, 4.009838, 11.699839], [2.932264, 4.009838, 14.638769], [2.932264, 4.009838, 17.577699], [-0.081942, 7.778127, 11.699839], [-0.081942, 7.778127, 14.638769], [-0.081942, 7.778127, 17.577699], [-0.081942, 7.778127, -0.0], [1.373397, 1.884144, 10.230374], [1.373397, 1.884144, 13.169304], [1.373397, 1.884144, 16.108234], [1.373397, 1.884144, 19.047164], [1.476926, 9.903821, 13.169304], [1.476926, 9.903821, 16.108234], [1.476926, 9.903821, 19.047164], [4.32818, 1.07619, 11.699839], [4.32818, 1.07619, 14.638769], [4.32818, 1.07619, 17.577699], [-1.477857, 10.711776, 11.699839], [-1.477857, 10.711776, 14.638769], [-1.477857, 10.711776, 17.577699], [-1.477857, 10.711776, -0.0], [-0.022519, 4.817793, 10.230374], [-0.022519, 4.817793, 13.169304], [-0.022519, 4.817793, 16.108234], [-0.022519, 4.817793, 19.047164], [2.872842, 6.970172, 13.169304], [2.872842, 6.970172, 16.108234], [2.872842, 6.970172, 19.047164]]}, "structure_after_relaxing_A": {"symbols": ["O", "O", "O", "O", "O", "O", "O", "O", "O", "O", "O", "O", "O", "O", "O", "O", "O", "O", "O", "O", "O", "O", "O", "O", "O", "O", "O", "O", "O", "O", "O", "O", "O", "O", "O", "O", "O", "O", "O", "O", "O", "O", "Al", "Al", "Al", "Al", "Al", "Al", "Al", "Al", "Al", "Al", "Al", "Al", "Al", "Al", "Al", "Al", "Al", "Al", "Ga", "Ga", "Ga", "Ga", "Ga", "Ga", "Ga", "Ga", "Ga", "Ga", "O", "O", "O", "O", "O", "O", "O", "O", "O", "O", "O", "O", "O", "O", "O", "O", "O", "O", "O", "O", "O", "O", "O", "O", "O", "O", "O", "O", "O", "O", "O", "O", "O", "O", "O", "O", "O", "O", "O", "O", "O", "O", "Al", "Al", "Al", "Al", "Al", "Al", "Al", "Al", "Al", "Al", "Al", "Al", "Al", "Al", "Ga", "Ga", "Ga", "Ga", "Ga", "Ga", "Ga", "Ga", "Ga", "Ga", "Ga", "Ga", "Ga", "Ga"], "cell": [[5.761, 0.0, 0.0], [-2.910677, 11.787965, 0.0], [0.0, 0.0, 20.516629]], "positions": [[0.159126, 1.873323, -0.006529], [0.159221, 1.870654, 2.920986], [0.157919, 1.871302, 5.845928], [0.158742, 1.874552, 8.770705], [2.770737, 2.034052, 2.919778], [2.769632, 2.034347, 5.845928], [2.772485, 2.035629, 8.776209], [0.042345, 5.911313, -0.007195], [0.044298, 5.910992, 2.920755], [0.044249, 5.913835, 5.845928], [0.042603, 5.912611, 8.771995], [2.811256, 5.862778, 2.921671], [2.811131, 5.863357, 5.845928], [2.812467, 5.866821, 8.770155], [0.122824, 9.729285, -0.002155], [0.124537, 9.739113, 2.92124], [0.12483, 9.739723, 5.845928], [0.123063, 9.730317, 8.767336], [2.639462, 9.890963, 2.92272], [2.637988, 9.891467, 5.845928], [2.646951, 9.873116, 8.765237], [4.273213, 0.06346, 1.468671], [4.270745, 0.065795, 4.384446], [4.272424, 0.063045, 7.299573], [1.571947, 3.794639, 1.457894], [1.571142, 3.796375, 4.384446], [1.571658, 3.795336, 7.307313], [1.573889, 3.810683, 10.223296], [4.115271, 3.956274, 1.454564], [4.115679, 3.956667, 4.384446], [4.115566, 3.955869, 7.310782], [-1.259688, 7.829253, 1.460461], [-1.259775, 7.835107, 4.384446], [-1.259819, 7.831375, 7.305771], [-1.259036, 7.828826, 10.234205], [1.276685, 7.971809, 1.460844], [1.278035, 7.975623, 4.384446], [1.276603, 7.972614, 7.305894], [1.506073, 0.007564, 1.450677], [1.505476, 0.008322, 4.384446], [1.505447, 0.007423, 7.312954], [1.500556, 0.012448, 10.245552], [2.937055, 3.988394, -0.009994], [2.9378, 3.983242, 2.919621], [2.937204, 3.982577, 5.845928], [2.936557, 3.989335, 8.774353], [-0.070468, 7.783241, 2.921743], [-0.06969, 7.78456, 5.845928], [-0.074541, 7.781619, 8.768202], [1.360211, 1.861748, 1.459662], [1.359475, 1.861633, 4.384446], [1.35969, 1.861722, 7.305572], [1.467686, 9.946515, 1.459296], [1.465246, 9.950975, 4.384446], [1.46691, 9.946704, 7.308318], [1.471427, 9.92591, 10.230353], [4.325095, 1.069124, 0.013157], [4.323974, 1.068564, 2.926168], [4.322882, 1.06915, 5.845928], [4.325202, 1.070748, 8.752354], [-1.482293, 10.712396, 2.917471], [-1.483114, 10.710113, 5.845928], [-1.481063, 10.710589, 8.779549], [-0.017404, 4.811979, 1.456409], [-0.018018, 4.812134, 4.384446], [-0.01751, 4.812808, 7.309066], [2.871752, 6.967998, 1.459119], [2.872873, 6.968622, 4.384446], [2.872072, 6.969811, 7.307], [2.872843, 6.969124, 10.23339], [0.196551, 1.9249, 11.700801], [0.19654, 1.929838, 14.638769], [0.195355, 1.922632, 17.57739], [2.728385, 2.067198, 11.706083], [2.729912, 2.069231, 14.638769], [2.729217, 2.065393, 17.572419], [2.772929, 2.034751, -0.012056], [0.041134, 5.912475, 11.702963], [0.038425, 5.911523, 14.638769], [0.040829, 5.911842, 17.577519], [2.810963, 5.873524, 11.701301], [2.811898, 5.876442, 14.638769], [2.810219, 5.873776, 17.576788], [2.811562, 5.865858, -0.005328], [0.12251, 9.727332, 11.69825], [0.120411, 9.718734, 14.638769], [0.122361, 9.725087, 17.580575], [2.646051, 9.874403, 11.696213], [2.653783, 9.858127, 14.638769], [2.645195, 9.872603, 17.58312], [2.646079, 9.872651, 0.0004], [1.359466, 11.810132, 10.169832], [1.35539, 11.774562, 13.160431], [1.35656, 11.770425, 16.108234], [1.358807, 11.808746, 19.109619], [1.575552, 3.82553, 13.16913], [1.575749, 3.824751, 16.108234], [1.573348, 3.808856, 19.056155], [4.112645, 3.96073, 10.242036], [4.109446, 3.965262, 13.172639], [4.109122, 3.964144, 16.108234], [4.111702, 3.961831, 19.038526], [-1.259072, 7.827404, 13.167848], [-1.258799, 7.823821, 16.108234], [-1.259929, 7.827948, 19.046437], [1.27665, 7.969988, 10.234642], [1.275726, 7.966244, 13.168058], [1.274574, 7.963214, 16.108234], [1.275741, 7.968209, 19.046275], [1.493977, 0.017336, 13.174929], [1.493763, 0.017541, 16.108234], [1.499777, 0.010508, 19.035015], [2.933167, 4.003367, 11.705045], [2.932264, 4.009838, 14.638769], [2.933889, 4.002185, 17.574242], [-0.077515, 7.779749, 11.699666], [-0.081942, 7.778127, 14.638769], [-0.078663, 7.77855, 17.580382], [-0.074153, 7.780995, -0.003182], [1.367421, 1.872023, 10.224135], [1.373425, 1.883113, 13.16827], [1.373397, 1.884144, 16.108234], [1.366729, 1.870895, 19.054963], [1.475051, 9.909272, 13.169757], [1.476926, 9.903821, 16.108234], [1.4709, 9.925742, 19.050923], [4.326296, 1.073066, 11.680046], [4.32818, 1.07619, 14.638769], [4.326071, 1.067036, 17.594809], [-1.4794, 10.711309, 11.710439], [-1.477857, 10.711776, 14.638769], [-1.479708, 10.709644, 17.569858], [-1.481518, 10.709432, -0.015236], [-0.019749, 4.814361, 10.237691], [-0.02251, 4.81631, 13.171037], [-0.022519, 4.817793, 16.108234], [-0.019934, 4.813518, 19.043023], [2.87328, 6.96897, 13.168903], [2.872842, 6.970172, 16.108234], [2.872135, 6.967188, 19.046789]]}}, "run_times": ["r²SCAN relaxation of a strained layer in the DFT code, 2 runs (20 atoms): 35 to 63 s each on 16 vCPUs (AMD EPYC).", "r²SCAN bands and permittivity of a strained layer in the DFT code, 2 runs (20 atoms): 71 to 75 s each on 16 vCPUs (AMD EPYC).", "r²SCAN, HSE06, dielectric-dependent hybrid and spin–orbit levels of a strained layer in the DFT code, 2 runs (20 atoms): 84 to 105 s each on 16 vCPUs (Intel Xeon).", "r²SCAN relaxation of the superlattice (140 atoms): 94 s on 16 vCPUs (AMD EPYC)."]}